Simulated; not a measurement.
{"formula": "Bi5Ge2O12", "space_group": "C2/m", "property": "band gap", "method": {"name": "HSE06, without phonons or spin–orbit coupling, but for the values that name the coupling", "program": "dft", "known_error": "We have no test on such magnets, and in our tests on 44 magnetic insulators of 3d metals HSE06 missed the measured gap by 0.7 eV on average."}, "notes": ["Whether the gap is direct is judged in the zone of the magnetic cell, which is twice as large as the crystal's primitive cell and folds its bands.", "That is with the moments along c, and is only an estimate, since a magnet's band edges may be other states in the two methods.", "The remaining notes are on the crystal's structure and ground state.", "r²SCAN can choose the wrong magnetic order, or give one to a crystal that really has none."], "caution": "The crystal's structure or ground state is in some doubt; see the notes after the results.", "values": {"band_gap_eV": 0.77, "gap_type": "indirect", "least_direct_gap_eV": 0.9, "band_gap_with_spin_orbit_eV": 0.75, "sizes_of_the_largest_moments_within_atomic_spheres_μB": {"O": 0.15, "Bi": 0.11}}, "structure": {"cell": {"a": 12.451, "b": 5.974, "c": 7.322, "beta": 103.92}, "sites": [["Bi", "2a", 0, 0, 0], ["Bi", "4i", 0.3197, 0, 0.1422], ["Bi", "4i", 0.3047, 0, 0.6561], ["Ge", "4h", 0, 0.2381, 0.5], ["O", "4i", -0.0049, 0, 0.3249], ["O", "4i", 0.5003, 0, 0.6759], ["O", "8j", 0.1392, 0.246, 0.0543], ["O", "8j", 0.1526, 0.2619, 0.5552]], "relaxed_in": "r²SCAN", "starting_structure": "a calculated one from the Alexandria database"}, "ground_state": {"method": "r²SCAN", "program": "dft", "energy_above_hull_meV_per_atom": 85, "band_gap_eV": 0.21, "band_gap_with_spin_orbit_eV": 0.19, "magnetic_order": "antiferromagnetic"}, "notes_on_the_results": {"notes": ["The gap with spin–orbit coupling is HSE06's, less the 0.02 eV that the coupling takes from the gap in r²SCAN on this structure.", "The coupling changes the ground state's gap by at most a third, and on average narrows its direct gaps by under a third of the least one, so the bands are taken not to be inverted by it.", "The remaining notes are on the crystal's structure and ground state.", "Each spin is spread over several atoms or lies between them. The spin density's absolute value adds up to 0.92 μB per formula unit, and the moments within atomic spheres, without their signs, to 0.70. The state that counts as parallel spins has a net moment of 0.92 μB per formula unit.", "The ground state's band edges weren't searched for again with spin–orbit coupling, so its gap with that may be too wide."]}, "run_times": {"this_property": ["HSE06 single point with band energies, 2 runs (38 atoms, 15 k-points, spin-polarised): 70 s (bands at 8 k-points) and 88 s (bands at 5 k-points) on 32 vCPUs (Intel Xeon)."]}}